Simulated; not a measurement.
{"formula": "Ag6TeS2", "space_group": "C2/c", "property": "surface energy and band edges", "of": {"face": "(0 0 1)", "termination": "2 Ag, with Ag at 0.95 Å beneath it as cut"}, "method": {"name": "r²SCAN on a slab", "program": "dft"}, "notes": ["The cut breaks 3.8 Ag–S (2.47 Å) and 3.8 Ag–Te (2.84 Å) bonds per nm², besides 15.3 Ag–Ag (2.93 to 3.19 Å) contacts, for the two new faces together.", "The slab is bare and stoichiometric. A learned potential (PET-OMat) chose its cut and starting positions, from which r²SCAN relaxed it, with its middle held.", "The values leave out spin–orbit coupling.", "The remaining notes are on the crystal's structure and ground state.", "r²SCAN puts Cu's and Ag's filled d levels too high, so such a compound's gap is typically 0.6 to 1.1 eV too narrow, and can close."], "caution": "Some of these results are doubtful; see the notes after them.", "values": {"surface_energy_J_per_m2": null, "ionisation_energy_eV": null, "electron_affinity_eV": null}, "structure": {"cell": {"a": 14.929, "b": 7.002, "c": 9.158, "beta": 124.72}, "sites": [["Ag", "8f", 0.0924, 0.233, 0.1995], ["Ag", "8f", 0.1076, 0.461, 0.928], ["Ag", "8f", 0.1347, 0.1323, 0.5743], ["Te", "4e", 0, 0.929, 0.25], ["S", "8f", 0.1808, 0.4579, 0.7389]], "relaxed_in": "r²SCAN", "starting_structure": "a calculated one from the Alexandria database", "slab": {"atoms": 54, "thickness_A": 22.6, "surface_cell": {"a": 7.0, "b": 8.24, "gamma": 115.1}}}, "ground_state": {"method": "r²SCAN", "program": "dft", "energy_above_hull_meV_per_atom": 29, "magnetic_order": "none"}, "notes_on_the_results": {"notes": ["More than 3.5 Å below the face, neighbouring atoms move 0.5 Å against each other as the slab relaxes, so it may no longer be a piece of this crystal. So its figures are unreliable, and none is given as a value."], "on_the_method": {"known_error": "None applies, since it gives no value."}}, "run_times": {"this_property": ["The learned potential PET-OMat, first guess at the structure, which DFT may not use (18 atoms): 12 s on 4 vCPUs (Intel Xeon).", "The learned potential PET-OMat, screening and relaxations of candidate slabs, 4 runs (at most 128 atoms): from 2.1 min (1 face) to 9.3 min (15 faces) on 16 vCPUs, summing to 17 min.", "r²SCAN relaxation in a fixed cell, 7 runs (cell with vacuum): from 71 s (54 atoms, 12 k-points, 8 steps) to 5.6 min (54 atoms, 12 k-points, 9 steps) on 16 vCPUs, summing to 16 min.", "r²SCAN single point, 10 runs: from 14 s (18 atoms, 80 k-points) to 1.7 min (54 atoms, 12 k-points, cell with vacuum) on 16 vCPUs, summing to 7.5 min.", "r²SCAN single point with band energies, 2 runs (54 atoms, 16 k-points, bands at 20 k-points, cell with vacuum): 97 s to 3.0 min each on 16 vCPUs (Intel Xeon).", "r²SCAN single point with band energies, 2 runs (18 atoms, bands at 1 k-point): 34 s (45 k-points) and 36 s (48 k-points) on 4 vCPUs (Intel Xeon).", "HSE06 single point with band energies (18 atoms, 45 k-points, bands at 2 k-points): 98 s on 16 vCPUs (Intel Xeon).", "HSE06 single point (18 atoms, 45 k-points): 5.0 min on 16 vCPUs (Intel Xeon).", "Together these used 14 vCPU-hours.", "These runs were for 5 cuts of its faces together."]}}